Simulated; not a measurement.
{"formula": "Y2PSe", "space_group": "I4_1/amd", "property": "optical response and colour of a metal", "method": {"name": "r²SCAN", "program": "dft", "known_error": "In our tests on 21 metals, its reflectance near 633 nm missed the measured one by 4 percentage points in the median, but by 19 to 28 in copper, TiN and AuAl₂, and in an earlier test by 38 in VN."}, "notes": ["The spectrum is that of independent particles, without local fields or spin–orbit coupling. The free electrons' damping isn't calculated, but taken as 0.1 eV. The transitions between bands are smeared by 0.1 eV, and their lifetimes, which would smooth peaks and dips, are left out.", "A reflectance is a flat surface's at normal incidence, and the colour is that of its mirror reflection in daylight. They and ε are means over polarisations. The film is free-standing and has that mean ε, and the sunlight is AM1.5G. The sphere is far smaller than the wavelength, and a value for a range is a mean over photon energy. The dip is the lowest clear local minimum from 390 to 750 nm, and its place is only rough.", "The lowest plasmon is taken as the first energy at which ε₁ rises through zero with an ε₂ under 2, or under 5 if that zero is sharp. The strongest peak of energy loss can lie far higher."], "values": {"unscreened_plasma_energy_of_free_electrons_eV": 4.61, "least_unscreened_plasma_energy_over_polarisations_eV": 3.85, "polarisation_of_plasmon_and_onset": "across c", "lowest_plasmon_eV": 1.77, "interband_onset_eV": null, "width_of_clear_window_above_plasmon_eV": 0.44, "reflectance_percent": {"450 nm": 22, "550 nm": 17, "633 nm": 6, "650 nm": 6}, "permittivity_at_633_nm": {"ε1": 1.8, "ε2": 1.0}, "dip_in_reflectance": {"wavelength_nm": 640, "reflectance_percent": 6}, "interband_ε2": {"0.5 eV": 6.1, "0.75 eV": 14, "1 eV": 5.6, "1.25 eV": 2.5, "1.5 eV": 1.4, "2 eV": 0.71, "3 eV": 4.2, "5 eV": 7.8}, "colour_CIELAB": {"L*": 46, "a*": -14, "b*": -14, "C*": 20}, "sunlight_absorbed_by_an_opaque_piece_percent": 51, "daylight_through_a_10_nm_film_percent": 79, "width_of_hyperbolic_range_eV": 0.0, "absorption_of_a_small_sphere_in_water_um2_per_um3": {"400 to 700 nm": 8.7, "700 to 1350 nm": 28}, "mean_interband_ε2_from_800_to_2500_nm": 6.1}, "structure": {"origin_choice": 2, "cell": {"a": 5.708, "c": 11.479}, "sites": [["Y", "8e", 0, 0.25, 0.1149], ["P", "4a", 0, 0.75, 0.125], ["Se", "4b", 0, 0.25, 0.375]], "relaxed_in": "r²SCAN", "starting_structure": "a calculated one, made by putting other elements into a structure from the Materials Project or the Crystallography Open Database and relaxing it with the learned potential PET-OMat"}, "ground_state": {"method": "r²SCAN", "program": "dft", "energy_above_hull_meV_per_atom": 18, "magnetic_order": "none"}, "notes_on_the_results": {"notes": ["The free electrons' plasma energy is 4.61 eV (5.0 across c and 3.8 along c). The plasmon is given for light polarised across c, where the crystal conducts best. With the transitions between bands, the lowest plasmon lies at 1.77 eV, where that polarisation's ε₁ rises through zero and ε₂, with the free electrons' part, is 0.82. By axis, the lowest plasmons are: 1.77 eV across c and 1.85 eV along c.", "Up to 8 eV, the mean ε₂ of the transitions between bands has local peaks of 14 at 0.7 eV and 8.2 at 4.6 eV. For light polarised across c, the ε₂ of the transitions between bands is already over 1 at 0.3 eV, the lowest energy that is looked at, so no onset is given. But it falls under 1 higher up. Counting only energies below 5 eV, it stays there longest from 1.04 eV, and that stretch ends at 2.21 eV. It stays under 1 from the plasmon up to 2.21 eV, which is a clear window of 0.44 eV.", "At 633 nm, depending on the polarisation, it reflects 5% across c and 8% along c, a contrast of 3 points.", "Between 0.5 and 5 eV, a small sphere of it in water absorbs with its most prominent peak at 1.53 eV, where its cross-section for each volume is 111 μm² per μm³ and ε is −3.4 + 1.1i for the polarisation that absorbs most. The sphere's plasmon needs ε₁ near −3.5 and a small ε₂.", "From 7.07 eV to 7.45 eV, ε₁ is negative for one polarisation and positive for another, and that is the widest of several such stretches. But to count as hyperbolic it has to be larger in size than ε₂ in both, and no such range is 0.05 eV wide. Within that stretch it comes nearest at 7.20 eV, where ε is 0.36 + 6.3i across c and −0.70 + 6.9i along c.", "The remaining notes are on the crystal's structure and ground state.", "The crystal lies 18 meV per atom above another structure of this formula, one built by analogy with a form of Y₂PS, in space group R-3m."]}, "run_times": {"this_property": ["r²SCAN single point with independent-particle optics (8 atoms, 392 k-points, 196-point k-mesh for the optics, 119 bands, k·p interpolation between the k-points): 71 s on 4 vCPUs (Intel Xeon)."]}}